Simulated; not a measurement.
{"material": "amorphous Si₆₆Al₃₄ oxide", "family": "silicate glasses and oxynitrides", "design": {"base": "Si", "second": "Al", "second_percent": 34, "third": null, "third_percent": 0, "fourth": null, "fourth_percent": 0, "nitrogen": 0}, "nominal_atomic_percent": {"Al": 12.01, "O": 64.66, "Si": 23.32}, "method": "One cell of this glass, which learned potentials quenched from the melt and DFT then relaxed. One cell's values scatter about the glass's. Springs kept the hot anions from pairing. So fast a quench leaves more disorder than a real glass has, and the composition may really crystallise or unmix. VASP then calculated the cells in r²SCAN+rVV10 at one k-point, without spin. A learned potential proposes how the ions follow a strain or a field, and directions in which it slides are pinned. That can leave one cell's modulus a fifth too high. The moduli are Voigt's averages, an upper bound. Neighbours are counted within 1.32 times the cation's usual distance to its three nearest anions, and their means are over the cations. The mean bond length averages each kind of bond's median. The formation energy is from the elements' crystals and molecules, with no correction. The electrons' responses are plain r²SCAN's. The spectrum is of independent electrons on a finer mesh, with the empty bands raised by HSE06's shift. Tauc's line is fitted where α is 30,000 to 200,000 per cm, and no gap is given where it ends well below the cells' lowest transitions. The index is at 633 nm, from ε∞ in a finite field, with that spectrum's dispersion.", "check_against_measurements": {"summary": "Against measurements on dense films and bulk glasses of oxides and oxynitrides, this method's mean error, and its root-mean-square error in a change, were: density 1% low and 5% (45 cases); Young's modulus 18% low and 21% (29 cases); index 1% high and 3% (34 cases); dielectric constant κ 3% low and 37% (76 cases); Tauc gap 13% low and 23% (31 cases, and 1 with no value). Over amorphous materials of all sorts, they were 1% high and 2% for 50 bond lengths, and 1% high and 13% for 53 coordination numbers. No formation energy or thermal conductivity was compared.", "properties": {"density": {"bar": "met", "least_change_taken_as_resolved": "12%"}, "Young's modulus": {"bar": "missed, with an error in a change of 21% (23% among films), against a bar of 11% and 64% for predicting no change", "least_change_taken_as_resolved": "26%"}, "refractive index": {"bar": "missed, with an error in a change of 4.1% among films, against a bar of 3.5% and 19% for predicting no change", "least_change_taken_as_resolved": "7%"}, "dielectric constant κ": {"bar": "missed, with an error in a change of 37% (45% among films), against a bar of 15% and 90% for predicting no change", "least_change_taken_as_resolved": "45%"}, "Tauc gap": {"bar": "missed, with an error in a change of 23%, against a bar of 9% and 39% for predicting no change", "least_change_taken_as_resolved": "26%"}, "mean bond length": {"bar": "missed, with an error in a change of 2.7% among films, against a bar of 2% and 22% for predicting no change", "least_change_taken_as_resolved": "4%"}, "mean coordination number": {"bar": "missed, with an error in a change of 13% (15% among films), against a bar of 10% and 69% for predicting no change", "least_change_taken_as_resolved": "17%"}}}, "atoms_in_the_cell": {"Al": 12, "O": 64, "Si": 23}, "density_g_per_cm3": 2.475, "youngs_modulus_gpa": 84.464, "mean_coordination": 4.029, "mean_bond_length_angstrom": 1.675, "formation_energy_ev_per_atom": -3.003, "bulk_modulus_gpa": 53.624, "shear_modulus_gpa": 34.127, "failures": [], "structure_from_the_learned_potential": {"cubic_cell_side_angstrom": 11.026, "positions_angstrom": {"Al": [[4.758, 5.126, 9.083], [6.455, 7.465, 10.916], [10.901, 1.649, 0.124], [1.822, 0.01, 10.17], [3.047, 7.141, 7.073], [9.686, 4.06, 3.799], [1.449, 9.779, 6.704], [0.937, 8.455, 4.063], [10.339, 10.741, 8.742], [7.458, 2.574, 4.207], [0.785, 0.098, 3.933], [4.13, 1.892, 9.998]], "O": [[3.253, 6.742, 1.226], [6.299, 8.017, 6.911], [1.547, 9.876, 4.957], [1.728, 3.616, 4.961], [0.02, 3.426, 3.036], [10.669, 3.115, 7.251], [2.574, 1.489, 10.543], [4.155, 1.873, 8.257], [6.835, 7.347, 4.339], [8.977, 9.853, 9.274], [3.203, 9.928, 9.963], [4.787, 2.982, 3.832], [7.081, 0.953, 4.033], [2.074, 7.429, 3.384], [4.304, 1.195, 5.816], [8.971, 2.987, 5.103], [4.608, 3.637, 10.316], [6.578, 7.371, 1.62], [1.983, 7.255, 9.914], [8.215, 3.476, 2.796], [6.766, 5.505, 6.068], [8.396, 10.076, 5.345], [11.005, 1.096, 9.494], [10.462, 7.66, 9.383], [9.798, 9.038, 0.597], [4.62, 8.146, 3.126], [9.695, 5.588, 4.505], [3.786, 8.556, 6.352], [5.213, 4.282, 1.736], [5.832, 4.197, 8.153], [7.164, 3.512, 0.302], [9.499, 4.591, 0.722], [9.283, 1.92, 0.806], [10.686, 10.279, 6.995], [1.55, 8.157, 7.555], [2.418, 0.034, 7.329], [10.929, 7.782, 5.221], [5.588, 8.806, 10.204], [2.648, 3.669, 2.481], [10.413, 0.644, 4.769], [6.372, 3.001, 5.722], [8.038, 7.51, 10.271], [5.257, 0.54, 10.326], [0.185, 9.708, 2.896], [1.708, 1.416, 3.406], [2.497, 6.055, 5.852], [5.767, 5.77, 10.515], [10.731, 5.728, 6.965], [4.045, 5.627, 3.529], [10.913, 4.76, 9.426], [6.912, 9.569, 3.101], [4.944, 10.352, 7.844], [5.792, 10.071, 5.396], [8.686, 7.218, 6.322], [1.817, 4.28, 7.6], [8.193, 3.639, 7.463], [3.968, 3.862, 6.176], [1.284, 8.479, 0.974], [3.918, 6.331, 8.29], [0.642, 3.178, 0.33], [0.778, 9.77, 9.329], [8.975, 1.104, 6.937], [0.628, 0.014, 0.7], [0.783, 5.831, 0.696]], "Si": [[3.891, 0.647, 7.32], [1.506, 3.009, 3.445], [0.937, 8.151, 9.088], [0.137, 9.573, 1.246], [9.245, 2.691, 6.719], [6.252, 8.078, 2.999], [4.778, 10.118, 9.856], [10.05, 6.558, 5.737], [9.6, 10.97, 5.933], [4.118, 4.156, 2.885], [2.465, 4.492, 6.112], [1.836, 7.033, 0.491], [0.236, 4.502, 7.884], [7.055, 10.438, 4.45], [6.773, 4.168, 6.929], [4.731, 2.688, 5.424], [5.768, 4.295, 0.257], [11.005, 4.58, 0.035], [5.224, 9.189, 6.614], [7.153, 7.068, 5.893], [3.502, 7.013, 2.848], [9.242, 8.509, 10.13], [8.566, 3.312, 1.101]]}}, "structure_relaxed_by_dft": {"cubic_cell_side_angstrom": 11.018, "positions_angstrom": {"Al": [[4.748, 5.123, 9.08], [6.439, 7.457, 10.907], [10.897, 1.645, 0.127], [1.809, 0.021, 10.15], [3.041, 7.138, 7.06], [9.674, 4.058, 3.803], [1.442, 9.766, 6.689], [0.934, 8.449, 4.059], [10.335, 10.732, 8.726], [7.442, 2.583, 4.207], [0.788, 0.097, 3.916], [4.124, 1.896, 9.99]], "O": [[3.259, 6.733, 1.226], [6.3, 8.015, 6.916], [1.548, 9.871, 4.945], [1.738, 3.596, 4.968], [0.024, 3.444, 3.04], [10.673, 3.107, 7.238], [2.573, 1.489, 10.544], [4.134, 1.88, 8.251], [6.823, 7.339, 4.341], [8.975, 9.844, 9.26], [3.191, 9.928, 9.936], [4.808, 2.995, 3.834], [7.078, 0.961, 4.037], [2.066, 7.423, 3.374], [4.294, 1.201, 5.811], [8.958, 2.988, 5.103], [4.601, 3.639, 10.308], [6.567, 7.354, 1.618], [1.983, 7.242, 9.902], [8.209, 3.47, 2.795], [6.78, 5.495, 6.07], [8.39, 10.062, 5.332], [0.002, 1.085, 9.489], [10.454, 7.646, 9.372], [9.789, 9.011, 0.594], [4.614, 8.152, 3.125], [9.682, 5.585, 4.514], [3.785, 8.549, 6.342], [5.216, 4.295, 1.734], [5.826, 4.191, 8.159], [7.16, 3.508, 0.297], [9.491, 4.592, 0.73], [9.279, 1.917, 0.802], [10.681, 10.265, 6.984], [1.549, 8.15, 7.542], [2.403, 0.031, 7.322], [10.93, 7.781, 5.229], [5.574, 8.794, 10.185], [2.655, 3.68, 2.486], [10.41, 0.642, 4.755], [6.375, 2.995, 5.735], [8.021, 7.497, 10.256], [5.255, 0.543, 10.304], [0.181, 9.693, 2.889], [1.705, 1.418, 3.387], [2.482, 6.053, 5.842], [5.761, 5.77, 10.502], [10.724, 5.725, 6.974], [4.055, 5.633, 3.54], [10.903, 4.748, 9.426], [6.905, 9.562, 3.092], [4.93, 10.347, 7.842], [5.791, 10.07, 5.398], [8.684, 7.222, 6.327], [1.825, 4.274, 7.604], [8.194, 3.628, 7.477], [3.979, 3.877, 6.171], [1.291, 8.479, 0.958], [3.905, 6.319, 8.277], [0.642, 3.173, 0.346], [0.774, 9.758, 9.319], [8.975, 1.095, 6.933], [0.618, 0.012, 0.695], [0.779, 5.832, 0.705]], "Si": [[3.875, 0.652, 7.312], [1.508, 3.013, 3.443], [0.937, 8.14, 9.075], [0.134, 9.56, 1.239], [9.242, 2.686, 6.716], [6.246, 8.071, 2.998], [4.77, 10.112, 9.834], [10.047, 6.556, 5.744], [9.594, 10.957, 5.92], [4.127, 4.162, 2.887], [2.467, 4.488, 6.113], [1.839, 7.026, 0.489], [0.242, 4.494, 7.884], [7.049, 10.435, 4.441], [6.776, 4.164, 6.941], [4.736, 2.693, 5.427], [5.766, 4.297, 0.254], [10.998, 4.577, 0.043], [5.222, 9.183, 6.611], [7.151, 7.062, 5.895], [3.501, 7.011, 2.85], [9.229, 8.495, 10.116], [8.559, 3.309, 1.104]]}}, "run_times": ["melt and quench on the learned potential PET-MAD-S 1.6, 6 runs (99 to 102 atoms): 3,842 to 4,333 s each on 4 vCPUs (AMD EPYC, Intel Xeon).", "r²SCAN+rVV10 relaxation in VASP, 6 runs (99 to 102 atoms): 175 to 383 s each on 16 vCPUs (AMD EPYC, Intel Xeon).", "r²SCAN response to a field in VASP, 4 runs (99 to 102 atoms): 692 to 1,531 s each on 16 vCPUs (AMD EPYC, Intel Xeon).", "r²SCAN+rVV10 force constants in VASP, 4 runs (99 to 102 atoms): 385 to 464 s each on 16 vCPUs (AMD EPYC, Intel Xeon).", "r²SCAN+rVV10 elastic constants in VASP, 6 runs (99 to 102 atoms): 600 to 1,109 s each on 16 vCPUs (AMD EPYC, Intel Xeon).", "HSE06 levels in VASP, 4 runs (99 to 102 atoms): 95 to 164 s each on 16 vCPUs (AMD EPYC, Intel Xeon).", "r²SCAN optical spectrum in VASP, 4 runs (99 to 102 atoms): 328 to 402 s each on 16 vCPUs (AMD EPYC, Intel Xeon).", "r²SCAN response to a field in VASP (again, by damped steps, as the Born charges had missed their sum rule), 2 runs (99 to 102 atoms): 1,189 to 1,891 s each on 16 vCPUs (AMD EPYC, Intel Xeon)."]}